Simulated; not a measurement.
{"property": "capture of carriers at a defect's level", "host": "wurtzite AlN", "formula": "AlN", "space_group": "P6_3mc", "defect": "Ca on a site of Al next to a vacancy of N", "symbol": "Ca_Al–v_N", "level": "(-1/-2)", "series": ["Capture at the levels of Ca_Al–v_N in wurtzite AlN", "Capture at the (-1/-2) level of Ca_Al in wurtzite AlN, alone and with a neighbouring defect", "Capture at the (-1/-2) level of v_N in wurtzite AlN, alone and with a neighbouring defect"], "method": "Every value is calculated by DFT, and not measured, in our plane-wave PAW DFT code. Each is under its method's name: the screened hybrid HSE06; DD-r²SCAN, which is r²SCAN with a share of 1/ε∞ = 0.236 of unscreened exact exchange; the middle-range hybrid HISS; or plain r²SCAN, whose gap is too narrow. The cell has 160 sites, on r²SCAN's lattice, with one mean-value k-point and smooth cutoffs centred on 480 eV (HSE06 and HISS) and 510 eV (DD-r²SCAN and r²SCAN). Each charge's start came from a search of many sites, shapes and spins in r²SCAN and HSE06, on an earlier build. HSE06 relaxed those starts. To find two states that a downhill path joins, one charge's structure is then given the other charge and relaxed. Each method relaxed both states at those spins, and followed each along the line through the minima, with closed shells kept unpolarised. Lower electronic states were searched for at both minima's structures, and not at the other points. The points take a looser SCF tolerance than the default, which moved a test's energy by under 0.2 meV. Where the carrier leaves its orbital on the defect, the difference of the two curves is extended as a straight line. Levels have Kumagai and Oba's correction (Phys. Rev. B 89, 195205), and count from that method's own band edges. The ions beyond the cell are added, as a second vibration that a point charge displaces, to the relaxation energies, Huang–Rhys factors, light, barriers and cross-sections. Cross-sections follow Alkauskas, Yan and Van de Walle (Phys. Rev. B 90, 075202), on each method's anharmonic curves. All take HSE06's electron–phonon coupling with the bands within 26 meV of the edge, uncorrected for the cell's charge, and a point charge's Sommerfeld factor at HSE06's harmonic mean mass. That analysis is by our own code. There is no spin–orbit coupling, dispersion term, vibrational entropy or narrowing of the gap by vibrations.", "lab_check": {"result": "This kind missed most of the marks that were set before it was compared with measurements. Only its levels passed. The figures are HSE06's, mostly for Si, Ge and GaN, and no gate oxide or silicon nitride was checked.", "levels": "Passed in HSE06 and DD-r²SCAN, and missed in the other two. 55 of 57 were found, and missed by 0.13 eV on average (10% of the gap), and by up to 0.67. DD-r²SCAN's missed by 0.13, HISS's by 0.18 and r²SCAN's by 0.28. Differences within a host missed by 0.14 eV, which is 90% of their mean size, though those over 0.2 eV had the right sign in 93% of pairs. The only three in oxides (Ga₂O₃ and ZnO) were all about 0.4 eV too shallow (34 to 71% of their depth). HSE06's gaps of GaN and AlN are 8% too narrow, and the other hybrids' 5 to 16% too wide. Oxides' gaps may be further off.", "relaxation_energies": "Missed. 20 were too large by 0.17 eV on average (53% of the measured mean), as an offset and not a factor, and the other hybrids' were larger still. In GaN about 0.07 eV of that comes from how the measured ones are defined. Changes within a host were good to 28%, and those over 0.1 eV had the right sign in 96% of pairs. Ten phonon energies were 37% too low, largely as they leave out the ions beyond the cell.", "light": "Missed. All 16 energies were too low, by 0.45 eV on average (17%; DD-r²SCAN's missed by 12% and HISS's by 11%) and by up to 1.3 in ZnO, though changes over 0.2 eV within a host all had the right sign. Ten widths in GaN were within 11% on average, but their order was unreliable.", "cross_sections": "Missed badly. 30 of 44 got a value. The 16 that release under three times their relaxation energy were off by a median factor of 10, and by up to 10⁵. The other 14 were off by a median factor of about 6,000, and by up to 10¹⁰ or more, nearly all too low, as were all 7 at attractive centres.", "barriers": "Missed. The cross-sections' own had a value for only 11, which missed by 0.02 eV on average, or as much as their size. Of the 16 classical barriers on the curves, 8 were under 0.1 eV, and the rest were 0.12 to 2.3 eV. So a high barrier or a small cross-section here doesn't show that the real capture is slow."}, "known_error": "A random sample, of 69 levels of 25 defects, was repeated in HSE06 in a cell about twice as large, at one k-point. In gaps over 2 eV the levels moved by 0.3% of the gap on average, the relaxation energies by 1.5% of their mean and the barriers by 5% of theirs. In narrower gaps those were 1.3%, 7% and 27%, the last mostly in a few cases. Cross-sections typically moved under twofold, but at worst by over 10⁵ (in Ge). By the later, fuller set of those repeats, about one in nine distances between the minima, and one in seven Huang–Rhys factors, moved by 10% or more. Searching 26 crossings in all coordinates changed their barriers by about 20% of their mean, and lowered 5 by over 0.1 eV. In a small cell, VASP's HSE06 repeated 172 sums of the two relaxation energies to 0.3% of their mean in the wider gaps, and to 0.5% in the narrower. In one more it ended in another electronic state, and was 55% higher. A barrier that rests on an extended curve is rough. Searching 61 defects again, with three times the random moves, found a lower state at 7 of their 183 stable charges (4%).", "definitions": "Q is the mass-weighted distance along the straight line from the higher charge's minimum (x = 0) to the lower's (x = 1). A charge's relaxation energy is its energy at the other's structure above its own minimum. Its phonon energy is from the cell's curvature along Q about that minimum, and its Huang–Rhys factor counts the phonons in its relaxation. A barrier on the curves is the least classical energy at which the two states meet, with the carrier at its band's edge. Tunnelling or a crossing off the line can make a real activation energy far lower, and a repulsive centre's field adds to it. Marcus's is (released − λ)²/4λ, for the mean relaxation energy λ, where the two are within twofold. A capture is inverted if it releases more than the final charge's relaxation energy. Light's energies are vertical ones, between the level and that band's edge. They're given where they lie in the gap and both charges keep the carrier on the defect, and don't show that it glows. A width is at half height, for a Gaussian. It takes one vibration along the line for all those in the cell, and so is narrower than they would give wherever soft and stiff ones both take part. A cross-section is for direct capture by many phonons alone, into one final structure, and is the coefficient over √(3kT/m), with the density-of-states mass. It leaves out capture through excited or hydrogen-like states, other vibrations, Auger capture and light, so a real one can be far larger. The carrier is taken to be in its band, though many oxides trap holes by themselves. A host's atom between the sites, with an empty site beside it, has sometimes just swung aside by about 1 Å, with its bonds whole. A small v is a vacancy.", "notes_with_values_in_HSE06_unless_they_name_another_method": ["Some of these results are doubtful; see the notes after them."], "band_gap_eV": {"HSE06": 5.59, "DD-r²SCAN": 6.65, "HISS": 6.62, "r²SCAN": 4.91}, "level_above_valence_band_eV": {"HSE06": 5.21, "DD-r²SCAN": 5.87, "HISS": 5.84, "r²SCAN": 4.71}, "distance_between_the_minima_u½Å": {"HSE06": 1.37, "DD-r²SCAN": 2.37, "HISS": 1.34, "r²SCAN": 1.32}, "longest_move_of_an_atom_Å": {"HSE06": 0.12, "DD-r²SCAN": 0.2, "HISS": 0.12, "r²SCAN": 0.11}, "part_of_each_relaxation_energy_from_ions_beyond_the_cell_eV": 0.2, "states": [{"charge": -1, "net_spin_μB": 1, "structure_in_HSE06": "One Ca lies on a 4-fold site of Al, with 4 N at 2.20 to 2.94 Å. A 4-fold site of N is empty, 1.68 Å from the Ca.", "relaxation_energy_eV": {"HSE06": 0.74, "DD-r²SCAN": 0.78, "HISS": 0.8, "r²SCAN": 0.73}, "phonon_energy_meV": {"HSE06": 48, "DD-r²SCAN": 29, "HISS": 52, "r²SCAN": 50}, "Huang_Rhys_factor": {"HSE06": 13.0, "DD-r²SCAN": 22.0, "HISS": 13.0, "r²SCAN": 12.0}}, {"charge": -2, "net_spin_μB": 0, "structure_in_HSE06": "One Ca lies on a 4-fold site of Al, with 4 N at 2.21 to 2.96 Å and 1 Al at 2.82 Å. A 4-fold site of N is empty, 1.66 Å from the Ca.", "relaxation_energy_eV": {"HSE06": 0.7, "DD-r²SCAN": 0.73, "HISS": 0.76, "r²SCAN": 0.69}, "phonon_energy_meV": {"HSE06": 49, "DD-r²SCAN": 37, "HISS": 53, "r²SCAN": 50}, "Huang_Rhys_factor": {"HSE06": 12.0, "DD-r²SCAN": 16.0, "HISS": 12.0, "r²SCAN": 11.0}}], "electron_capture": {"reaction": "Ca_Al–v_N(-1) + e⁻ → Ca_Al–v_N(-2)", "centre": "repulsive", "energy_released_eV": {"HSE06": 0.39, "DD-r²SCAN": 0.78, "HISS": 0.78, "r²SCAN": 0.2}, "barrier_on_the_curves_eV": {"HSE06": 0.04, "DD-r²SCAN": 0.0, "HISS": 0.0, "r²SCAN": 0.09}, "Marcus's_barrier_eV": {"HSE06": 0.04, "DD-r²SCAN": 0.0, "HISS": 0.0, "r²SCAN": 0.09}, "absorbed_light_that_frees_the_carrier_eV": {"HSE06": 1.13, "DD-r²SCAN": 1.56, "HISS": 1.58, "r²SCAN": 0.93}, "doubts_on_the_cross_section": "With the coupling at Ca_Al–v_N(-1) instead, HSE06 gives 8.6e-19 cm².", "direct_multiphonon_cross_section_at_300_K_cm²": {"HSE06": 7.5e-20, "DD-r²SCAN": 8.7e-19, "HISS": 2.3e-19, "r²SCAN": 9.3e-21}, "its_range_among_the_hybrids_in_decades": 1.1, "in_HSE06": {"coupling_eV_per_u½Å": 0.0037, "coupling_taken_at": "Ca_Al–v_N(-2)", "Sommerfeld_factor_at_300_K": 0.0077, "coefficient_at_300_K_cm³_per_s": 1.6e-12, "cross_section_cm²": {"150 K": 1.8e-20, "450 K": 1.4e-19}, "its_activation_energy_near_300_K_eV": 0.05}}, "hole_capture": {"reaction": "Ca_Al–v_N(-2) + h⁺ → Ca_Al–v_N(-1)", "centre": "attractive", "energy_released_eV": {"HSE06": 5.21, "DD-r²SCAN": 5.87, "HISS": 5.84, "r²SCAN": 4.71}, "barrier_on_the_curves_eV": {"HSE06": "over 2.5", "DD-r²SCAN": "over 2.5", "HISS": "over 2.5", "r²SCAN": "over 2.5"}, "Marcus's_barrier_eV": {"HSE06": "over 2.5", "DD-r²SCAN": "over 2.5", "HISS": "over 2.5", "r²SCAN": "over 2.5"}, "emitted_light_eV": {"HSE06": 4.47, "DD-r²SCAN": 5.09, "HISS": 5.04, "r²SCAN": 3.98}, "its_width_at_0_K_eV": {"HSE06": 0.53, "DD-r²SCAN": 0.49, "HISS": 0.55, "r²SCAN": 0.53}, "absorbed_light_that_frees_the_carrier_eV": {"DD-r²SCAN": 6.6, "HISS": 6.6}, "doubts_on_the_cross_section": "In HSE06 the capture releases over three times its relaxation energy, where one vibration gives far too little, and other routes usually take over. An attractive centre often captures much faster through its hydrogen-like states.", "direct_multiphonon_cross_section_at_300_K_cm²": {"HSE06": "under 1e-24", "DD-r²SCAN": "under 1e-24", "HISS": "under 1e-24", "r²SCAN": "under 1e-24"}, "in_HSE06": {"coupling_eV_per_u½Å": 0.012, "coupling_taken_at": "Ca_Al–v_N(-1)", "Sommerfeld_factor_at_300_K": 32.0}}, "agreement_between_methods": {"the_level_lies": {"in the gap's upper half": "HSE06, DD-r²SCAN, HISS and r²SCAN"}, "the_lower_barrier_on_the_curves_is": {"the electron's": "HSE06, DD-r²SCAN, HISS and r²SCAN"}, "the_electron's_capture_is": {"not inverted": "HSE06 and r²SCAN", "inverted": "DD-r²SCAN and HISS"}, "the_hole's_capture_is": {"inverted": "HSE06, DD-r²SCAN, HISS and r²SCAN"}, "range_of_λ_among_the_hybrids_as_percent_of_its_mean": 8}, "atoms_in_HSE06": {"orbital_that_takes_the_carrier": "By Löwdin's projections at x = 0.5 and one k-point, which can make like atoms differ, it has 28% on Al3 (mostly p), 15% on Al2 (mostly p), 9% on Al1 (mostly p), 6% on Ca1 (mostly d) and 5% on N9 (mostly p), and 4% on the half of the atoms that is furthest from the defect.", "bonds_and_near_distances_that_change_most_Å_from_-1_to_-2": ["Al1–Al3 3.042 → 2.884", "Al1–Al2 2.903 → 2.765", "Al1–Ca1 2.927 → 2.823", "N6–Al1 1.948 → 2.015", "Al1–N8 1.934 → 1.994", "Al4–N10 1.913 → 1.968", "N7–Al3 1.898 → 1.948", "N5–Al2 1.941 → 1.985", "N4–Al3 1.919 → 1.960"], "shortest_distances_between_a_vacancy's_neighbours_Å": ["Al–Al 2.90 → 2.77 (3.11 in the perfect crystal)", "Al–Ca 2.93 → 2.82 (3.11 in the perfect crystal)", "Al–Ca 2.94 → 2.88 (3.07 in the perfect crystal)", "Al–Ca 2.98 → 2.93 (3.11 in the perfect crystal)", "Al–Al 3.04 → 2.88 (3.07 in the perfect crystal)", "Al–Al 3.19 → 3.23 (3.07 in the perfect crystal)"], "columns": "atom | place at x = 0, in Å from the defect's middle | move to x = 1, in Å | moments at x = 0 and 1, in μB | Bader charges likewise", "nearest_atoms": ["Ca1 | -0.70 0.40 0.23 | 0.01 -0.02 -0.01 | 0.15 0.00 | 1.34 1.31", "Al1 | 2.23 0.37 0.35 | -0.09 -0.07 -0.03 | 0.10 0.00 | 1.88 2.15", "Al2 | 0.80 -2.16 0.43 | 0.01 0.04 0.10 | 0.12 0.00 | 1.69 1.22", "Al3 | 0.76 -0.37 -2.21 | 0.04 0.06 0.05 | 0.20 0.00 | 1.72 1.30", "N1 | -2.62 -0.52 -0.32 | -0.01 0.00 0.00 | 0.00 0.00 | -2.40 -2.40", "N2 | -0.86 2.54 -0.31 | 0.00 0.00 0.01 | 0.00 0.00 | -2.40 -2.40", "N3 | -0.85 0.49 2.50 | -0.01 0.00 0.01 | 0.01 0.00 | -2.42 -2.42", "N4 | -0.88 0.51 -2.70 | -0.01 0.01 -0.03 | 0.05 0.00 | -2.50 -2.50", "N5 | -0.81 -3.02 -0.22 | 0.01 0.01 0.01 | 0.00 0.00 | -2.48 -2.48", "N6 | 2.22 2.23 -0.21 | 0.01 0.01 0.01 | 0.01 0.00 | -2.48 -2.49", "N7 | 0.72 -2.19 -2.75 | 0.00 0.02 0.00 | 0.01 0.00 | -2.50 -2.50", "N8 | 2.27 0.49 2.28 | 0.02 0.02 0.02 | 0.03 0.00 | -2.50 -2.51", "Al4 | 0.71 -0.42 2.88 | 0.01 -0.02 -0.08 | 0.04 0.00 | 2.48 2.46", "N9 | 0.71 -2.25 2.34 | 0.00 -0.08 0.09 | 0.05 0.00 | -2.52 -2.54", "N10 | 0.73 -0.42 4.79 | 0.00 0.00 -0.02 | 0.00 0.00 | -2.49 -2.48"]}, "curves_in_HSE06": {"columns": "x | Q in u½Å | the cell's energy in eV above its own minimum, of Ca_Al–v_N(-1) | of Ca_Al–v_N(-2). Brackets mark a point that the curve leaves out, as one charge's electrons are changing their state there or before it, and a dash one that wasn't obtained.", "points": ["-2.57 | -3.52 | 2.650 | –", "-1.85 | -2.54 | 1.395 | (2.962)", "-1.11 | -1.52 | 0.558 | (1.879)", "-0.51 | -0.70 | 0.132 | 1.070", "0.00 | 0.00 | 0.000 | 0.496", "0.25 | 0.34 | 0.032 | 0.285", "0.50 | 0.68 | 0.132 | 0.129", "0.75 | 1.03 | 0.301 | 0.033", "1.00 | 1.37 | 0.540 | 0.000", "1.52 | 2.08 | 1.264 | 0.148", "2.03 | 2.79 | 2.309 | 0.610", "2.55 | 3.50 | 3.681 | 1.409", "3.09 | 4.23 | 5.448 | 2.609"]}, "host_crystal": {"primitive_cell_Å": ["3.1071 0.0000 0.0000", "-1.5536 2.6908 0.0000", "0.0000 0.0000 4.9789"], "supercell_matrix": [[-4, 0, 0], [1, -2, 2], [2, 5, 0]], "nearest_image_Å": 12.4, "means_over_directions_in_r²SCAN": {"optical_permittivity": 4.24, "static_permittivity": 8.23, "mean_longitudinal_optical_phonon_meV": 113}, "masses_of_one_band_and_valley_in_HSE06": {"electron": {"density_of_states": 0.3, "harmonic_mean": 0.3}, "hole": {"density_of_states": 1.6, "harmonic_mean": 0.64}}}, "notes_on_the_results": {"notes_with_values_in_HSE06_unless_they_name_another_method": ["At the other charge's structure Ca_Al–v_N(-2) has a lower electronic state than the one whose values are given: by 0.14 eV in DD-r²SCAN (net spin 0 μB), 0.06 eV in HISS (net spin 0 μB) and 0.11 eV in r²SCAN (net spin 0 μB)."]}, "run_times": ["HSE06 relaxation and search for lower electronic states in our DFT code, 3 runs (159 atoms): 18 to 34 s each on one H100.", "HSE06 in our DFT code: both charges' relaxations, the points of both curves, and the searches for lower electronic states (159 atoms): 134 s on one H100.", "HSE06 relaxation of the perfect supercell, and band edges in the primitive cell, in our DFT code (160 atoms): 16 s on one H200.", "HSE06 electron–phonon couplings with the band edges in our DFT code (159 atoms): 84 s on one H100.", "DD-r²SCAN in our DFT code: both charges' relaxations, the points of both curves, and the searches for lower electronic states (159 atoms): 217 s on one H100.", "DD-r²SCAN relaxation of the perfect supercell, and band edges in the primitive cell, in our DFT code (160 atoms): 17 s on one H200.", "HISS in our DFT code: both charges' relaxations, the points of both curves, and the searches for lower electronic states (159 atoms): 185 s on one H100.", "HISS relaxation of the perfect supercell, and band edges in the primitive cell, in our DFT code (160 atoms): 34 s on one H200.", "r²SCAN in our DFT code: both charges' relaxations, the points of both curves, and the searches for lower electronic states (159 atoms): 616 s on 32 vCPUs (AMD EPYC 9755).", "r²SCAN relaxation of the perfect supercell, and band edges in the primitive cell, in our DFT code (160 atoms): 12 s on one H200."]}